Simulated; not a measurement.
{"material": "amorphous Dy₀.₈Al₀.₂O₁.₅ on GaN", "family": "amorphous insulators on GaN and silicon carbide", "design": {"channel": "GaN", "host": "Dy", "guest": "Al", "share": 0.2, "nitrogen": 0}, "what": "one cell of amorphous Dy₀.₈Al₀.₂O₁.₅", "formula": "Al8Dy32O60", "method": "Quenched from the melt with the learned potential PET-MAD, which also gave the vibrations, and relaxed with its cell in r²SCAN (our DFT code). The gap with vibrations is from one snapshot, so its difference from the gap at rest is noisy. A gap is at Γ. It passes over one filled level for every 20 anions, and up to as many empty ones that are spread over fewer than ten atoms. The optical permittivity is from r²SCAN in VASP.", "check_against_measurements": {"summary": "Barriers for holes were compared with 18 photoemission values from three groups, mostly of simple oxides on GaN. A change of insulator within one group's values was 0.63 eV off, against 1.03 eV for predicting no change, but among the metal oxides alone it was hardly better than predicting no change. Barriers for electrons failed the same check (1.6 eV off, no better than no change), and oxynitrides, the interface's own dipole and the other properties are unchecked.", "properties": {"barrier for holes": {"bar": "missed, with an error in a change of 0.63 eV, where 0.5 was allowed and predicting no change gives 1.03", "least_change_taken_as_resolved": "0.65 eV"}}, "failed": {"barrier for electrons": "an error in a change of 1.63 eV, against a bar of 0.50 and 1.60 for predicting no change"}}, "known_limit": "Against 12 measured cases on GaN and SiC, ten of this method's conduction edges were within about 0.8 eV, as often high as low. MgO's was about 3 eV too low, and that of an oxide of Al and Ti 1.5 eV too high. So a change in the barrier for electrons between insulators was no better than predicting none. Where our DFT code holds a lanthanide's 4f shell in the core, it uses pslibrary's PAW files with an added f projector. That projector was set by agreement with VASP, so a repeat in VASP isn't wholly independent.", "caveats": ["The learned potential treated Dy as Y. DFT has Dy with its 4f shell in the core, so the edges leave out any 4f levels.", "By our own rule, a cell is partly crystallised if its cations' strongest Bragg peak is over half a perfect crystal's. Glassy ones have 0.15 to 0.4 of it, and some lie between.", "The hybrid's gaps of these glasses can miss those of real films by about 2 eV either way. Silica's is 9.9 eV against a measured 8.9 (Afanas'ev and Stesmans, 2000), and MgO's barriers on GaN are 2.3 eV for holes and 0.1 for electrons, against a measured 1.2 and 2.8 (Supardan and colleagues, 2019)."], "quench_ps": 14.1, "partly_crystallised": false, "density_g_cm3": 7.286, "optical_permittivity_zz": 3.58, "gap_ev": {"r2scan": 3.979, "hse06": 4.973, "dielectric_dependent_pbe0": 5.968, "dielectric_dependent_pbe0_with_vibrations": 5.794}, "cations": {"Al": {"anions_around": 4.25, "median_bond_angstrom": 1.78}, "Dy": {"anions_around": 6.094, "median_bond_angstrom": 2.285}}, "largest_force_left_ev_angstrom": 0.015, "structure_from_learned_potential": {"lattice_angstrom": [[11.393, 0.0, 0.0], [0.0, 11.393, 0.0], [0.0, 0.0, 11.393]], "sites_fractional": [["Dy", 0.8215, 0.9871, 0.4621], ["Dy", 0.5385, 0.0918, 0.3658], ["O", 0.0242, 0.0177, 0.0058], ["Al", 0.5961, 0.2741, 0.5515], ["Al", 0.6678, 0.5371, 0.6624], ["O", 0.4687, 0.7725, 0.7759], ["Dy", 0.3105, 0.8627, 0.7144], ["Al", 0.9163, 0.3867, 0.8737], ["O", 0.4193, 0.8891, 0.3418], ["O", 0.0053, 0.2173, 0.7805], ["Dy", 0.0666, 0.8677, 0.8736], ["O", 0.5598, 0.6035, 0.5673], ["Dy", 0.0934, 0.3406, 0.0831], ["Dy", 0.219, 0.0751, 0.0053], ["O", 0.8535, 0.8138, 0.1405], ["O", 0.9795, 0.3371, 0.4919], ["O", 0.5484, 0.0378, 0.7738], ["Dy", 0.2977, 0.5498, 0.2641], ["O", 0.7991, 0.484, 0.343], ["O", 0.0465, 0.7438, 0.0281], ["Dy", 0.5612, 0.1474, 0.0312], ["Dy", 0.883, 0.1156, 0.9089], ["Dy", 0.556, 0.8058, 0.4553], ["O", 0.6538, 0.3005, 0.1342], ["O", 0.4512, 0.9823, 0.5524], ["O", 0.2515, 0.4442, 0.6031], ["O", 0.294, 0.5034, 0.8396], ["O", 0.2194, 0.7546, 0.8376], ["Dy", 0.0903, 0.0832, 0.6597], ["O", 0.519, 0.4757, 0.0523], ["Dy", 0.0307, 0.8974, 0.1716], ["O", 0.9659, 0.4268, 0.7215], ["Al", 0.935, 0.5789, 0.714], ["O", 0.9955, 0.3714, 0.2484], ["Al", 0.5837, 0.0165, 0.628], ["Dy", 0.1543, 0.3634, 0.7671], ["Dy", 0.8245, 0.8155, 0.7027], ["Dy", 0.9771, 0.4925, 0.4051], ["O", 0.5805, 0.5197, 0.7867], ["Dy", 0.853, 0.6865, 0.9879], ["O", 0.231, 0.2629, 0.9327], ["O", 0.7419, 0.7926, 0.8741], ["Dy", 0.303, 0.2782, 0.5121], ["Dy", 0.0158, 0.1925, 0.3657], ["Dy", 0.7226, 0.9401, 0.1707], ["Dy", 0.5797, 0.881, 0.8914], ["O", 0.9345, 0.9709, 0.7712], ["O", 0.3581, 0.1447, 0.3534], ["O", 0.2231, 0.9307, 0.1237], ["O", 0.464, 0.2535, 0.6238], ["O", 0.411, 0.2767, 0.1454], ["O", 0.1791, 0.9206, 0.5827], ["O", 0.1595, 0.5971, 0.3983], ["O", 0.9117, 0.3051, 0.0172], ["O", 0.7431, 0.5494, 0.0857], ["O", 0.69, 0.3937, 0.5918], ["O", 0.8306, 0.5189, 0.8729], ["Dy", 0.8659, 0.2783, 0.6382], ["Al", 0.1923, 0.5726, 0.5515], ["O", 0.2677, 0.3655, 0.3364], ["O", 0.9101, 0.8359, 0.5262], ["Dy", 0.4144, 0.599, 0.7176], ["O", 0.7196, 0.0431, 0.997], ["O", 0.5708, 0.2957, 0.4005], ["O", 0.9294, 0.1206, 0.5425], ["O", 0.9013, 0.0415, 0.2878], ["Dy", 0.5697, 0.643, 0.1513], ["Dy", 0.2668, 0.9812, 0.4165], ["O", 0.5473, 0.0464, 0.1875], ["O", 0.0592, 0.4562, 0.9234], ["O", 0.5814, 0.823, 0.0783], ["O", 0.2283, 0.4841, 0.0989], ["O", 0.6769, 0.8957, 0.6024], ["O", 0.162, 0.1413, 0.4706], ["O", 0.3795, 0.6909, 0.1605], ["O", 0.04, 0.5983, 0.5874], ["O", 0.6159, 0.6803, 0.3321], ["O", 0.6654, 0.9403, 0.3628], ["Dy", 0.6247, 0.5031, 0.4107], ["Dy", 0.0822, 0.7817, 0.4967], ["O", 0.6648, 0.1323, 0.5539], ["O", 0.2107, 0.0032, 0.8145], ["O", 0.7983, 0.6157, 0.6475], ["O", 0.4892, 0.4875, 0.2753], ["Dy", 0.6642, 0.4226, 0.9222], ["O", 0.1732, 0.1892, 0.179], ["Dy", 0.3976, 0.161, 0.7862], ["Dy", 0.1712, 0.6154, 0.9565], ["Dy", 0.815, 0.3971, 0.173], ["Al", 0.3, 0.2426, 0.2499], ["O", 0.5019, 0.2805, 0.8969], ["O", 0.2385, 0.2123, 0.6837], ["O", 0.1206, 0.8765, 0.3426], ["O", 0.2817, 0.6921, 0.5939], ["Al", 0.5256, 0.3753, 0.1776], ["O", 0.7878, 0.2885, 0.8269], ["O", 0.4136, 0.0321, 0.9747], ["Dy", 0.4041, 0.8861, 0.1513], ["Dy", 0.3657, 0.394, 0.976], ["O", 0.9665, 0.7073, 0.7981]]}, "structure_after_r2scan": {"lattice_angstrom": [[11.265, -0.301, 0.008], [-0.301, 11.242, -0.158], [0.008, -0.158, 11.484]], "sites_fractional": [["Dy", 0.8283, 0.9763, 0.4547], ["Dy", 0.5518, 0.1164, 0.3588], ["O", 0.0239, 0.0225, 0.0076], ["Al", 0.5929, 0.285, 0.5689], ["Al", 0.6693, 0.5432, 0.6609], ["O", 0.4681, 0.7628, 0.7858], ["Dy", 0.3195, 0.8632, 0.7256], ["Al", 0.9194, 0.3867, 0.8704], ["O", 0.3924, 0.8382, 0.3345], ["O", 0.0041, 0.2204, 0.7823], ["Dy", 0.0693, 0.8676, 0.877], ["O", 0.5619, 0.6052, 0.5669], ["Dy", 0.0872, 0.3317, 0.0801], ["Dy", 0.2236, 0.0751, 0.0126], ["O", 0.8454, 0.8144, 0.135], ["O", 0.9712, 0.3352, 0.4852], ["O", 0.5035, 0.0117, 0.7464], ["Dy", 0.2992, 0.5498, 0.2683], ["O", 0.7988, 0.4909, 0.3385], ["O", 0.0463, 0.7429, 0.0299], ["Dy", 0.5544, 0.1471, 0.0422], ["Dy", 0.8846, 0.1128, 0.9045], ["Dy", 0.5485, 0.8119, 0.4423], ["O", 0.6456, 0.2843, 0.1876], ["O", 0.4687, 0.9988, 0.5063], ["O", 0.2605, 0.4526, 0.6071], ["O", 0.2997, 0.5077, 0.8517], ["O", 0.2226, 0.7602, 0.8503], ["Dy", 0.0918, 0.0814, 0.6587], ["O", 0.537, 0.4585, 0.0585], ["Dy", 0.0265, 0.9008, 0.1727], ["O", 0.9726, 0.4279, 0.7199], ["Al", 0.9355, 0.58, 0.7152], ["O", 0.9923, 0.3717, 0.2458], ["Al", 0.5805, 0.0232, 0.6145], ["Dy", 0.1574, 0.3705, 0.7717], ["Dy", 0.8229, 0.8189, 0.6993], ["Dy", 0.9766, 0.4932, 0.4042], ["O", 0.5812, 0.5185, 0.7835], ["Dy", 0.8552, 0.6883, 0.979], ["O", 0.2312, 0.2598, 0.9342], ["O", 0.7412, 0.7971, 0.8713], ["Dy", 0.3153, 0.2818, 0.5161], ["Dy", 0.0239, 0.1926, 0.3642], ["Dy", 0.7209, 0.9447, 0.1664], ["Dy", 0.5794, 0.884, 0.8918], ["O", 0.9404, 0.9727, 0.7708], ["O", 0.3635, 0.1422, 0.3447], ["O", 0.2206, 0.9242, 0.1214], ["O", 0.4646, 0.2587, 0.6459], ["O", 0.4031, 0.2713, 0.1449], ["O", 0.1935, 0.924, 0.585], ["O", 0.1643, 0.5985, 0.4018], ["O", 0.8998, 0.305, 0.0134], ["O", 0.7497, 0.5481, 0.0783], ["O", 0.6997, 0.402, 0.5941], ["O", 0.8357, 0.52, 0.861], ["Dy", 0.8641, 0.2724, 0.6348], ["Al", 0.1953, 0.5758, 0.5535], ["O", 0.2674, 0.3651, 0.3434], ["O", 0.9138, 0.8326, 0.526], ["Dy", 0.4133, 0.5918, 0.7146], ["O", 0.709, 0.0459, 0.9919], ["O", 0.5418, 0.312, 0.428], ["O", 0.9334, 0.1146, 0.5413], ["O", 0.9026, 0.0402, 0.2819], ["Dy", 0.58, 0.6396, 0.1445], ["Dy", 0.2755, 0.9787, 0.4138], ["O", 0.5348, 0.0343, 0.1889], ["O", 0.0628, 0.4567, 0.9305], ["O", 0.5787, 0.8189, 0.0738], ["O", 0.2286, 0.4688, 0.1098], ["O", 0.6777, 0.9055, 0.596], ["O", 0.1693, 0.1418, 0.4698], ["O", 0.3647, 0.6718, 0.1194], ["O", 0.0429, 0.5994, 0.5881], ["O", 0.6191, 0.685, 0.3243], ["O", 0.6631, 0.9505, 0.355], ["Dy", 0.6255, 0.509, 0.4109], ["Dy", 0.0869, 0.7827, 0.4983], ["O", 0.6696, 0.1502, 0.5623], ["O", 0.2141, 0.0093, 0.8178], ["O", 0.8031, 0.6219, 0.645], ["O", 0.4871, 0.4924, 0.2742], ["Dy", 0.6654, 0.4178, 0.9074], ["O", 0.1638, 0.1839, 0.1857], ["Dy", 0.3854, 0.1587, 0.7922], ["Dy", 0.1964, 0.6283, 0.983], ["Dy", 0.8122, 0.3969, 0.1714], ["Al", 0.2947, 0.2408, 0.2545], ["O", 0.5025, 0.2751, 0.9051], ["O", 0.2368, 0.2189, 0.684], ["O", 0.1111, 0.8811, 0.3448], ["O", 0.2886, 0.6978, 0.6014], ["Al", 0.5218, 0.3718, 0.1854], ["O", 0.7845, 0.2843, 0.8204], ["O", 0.4152, 0.0255, 0.9735], ["Dy", 0.3988, 0.872, 0.1484], ["Dy", 0.3672, 0.3965, 0.9826], ["O", 0.9647, 0.7174, 0.7939]]}, "run_times": ["r²SCAN and HSE06 on the channel's crystal in our DFT code (4 atoms): 11 s on 16 vCPUs (Intel Xeon).", "melt, quench and vibrations of the glass with PET-MAD, 6 runs (100 atoms): 2,158 to 2,478 s each on 4 vCPUs (AMD EPYC).", "r²SCAN relaxation of the glass in our DFT code, 6 runs (100 atoms): 211 to 619 s each on 16 vCPUs (AMD EPYC).", "levels of the glass in our DFT code, once with HSE06 and twice with dielectric-dependent PBE0, 6 runs (100 atoms): 226 to 355 s each on 16 vCPUs (AMD EPYC, Intel Xeon).", "melt and quench of the insulator on the channel with PET-MAD, 10 runs (287 atoms): 733 to 1,609 s each on 16 vCPUs (AMD EPYC, Intel Xeon).", "r²SCAN relaxation of the stack in our DFT code, 10 runs (377 atoms): 298 to 731 s each on 16 vCPUs (AMD EPYC, Intel Xeon)."]}